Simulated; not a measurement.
{"formula": "HgAsP", "space_group": "P3m1", "property": "piezoelectric response", "method": {"name": "r²SCAN+rVV10, from the Berry phases and stresses of strained cells, the Born charges and the vibrations at Γ, at 0 K, with the response to a field in r²SCAN", "program": "dft", "known_error": "In our tests of r²SCAN on three crystals like wurtzite, d₃₃ was 2 to 20% from the measured one, and a soft crystal's coefficients, or those whose electrons' and atoms' parts largely cancel, can be much further off."}, "notes": ["The coefficients are the independent ones of one domain, in Voigt's notation, with x along a and y in the plane of a and b. e is for a held strain, and d for a free crystal. Both change sign in the inverted crystal.", "The values leave out spin–orbit coupling.", "The remaining notes are on the crystal's structure and ground state.", "Without spin–orbit coupling, a narrow gap in r²SCAN+rVV10 of a compound of Sb, Te, Hg or Tl can be too wide as well as too narrow."], "caution": "Some of these results are doubtful; see the notes after them.", "structure": {"cell": {"a": 3.414, "c": 7.417}, "sites": [["Hg", "1a", 0, 0, 0], ["As", "1b", "1/3", "2/3", 0.4239], ["P", "1c", "2/3", "1/3", 0.6001]], "relaxed_in": "r²SCAN+rVV10", "starting_structure": "a calculated one from the Alexandria database"}, "values": {"largest_longitudinal_e_C_per_m2": 0.13, "largest_longitudinal_d_pC_per_N": null, "largest_shear_d_pC_per_N": null, "size_of_hydrostatic_d_pC_per_N": 3.2, "largest_longitudinal_g_mV_m_per_N": 81.7, "largest_thickness_coupling_k2_percent": 0.6, "largest_shear_thickness_coupling_k2_percent": 0.9, "largest_clamped_film_e31f_C_per_m2": 0.16, "largest_harvesting_figure_GPa": 0.18, "e_C_per_m2": {"e15": 0.05, "e22": -0.05, "e31": -0.05, "e33": 0.13}, "d_pC_per_N": null, "elastic_constants_GPa": {"C11": 102, "C12": 20.0, "C13": 11.8, "C33": 29.7, "C44": 3.1, "C14": -4.2}}, "ground_state": {"method": "r²SCAN+rVV10", "program": "dft", "energy_above_hull_meV_per_atom": 66, "magnetic_order": "none"}, "notes_on_the_results": {"notes": ["Strain coefficients, for a free crystal, as calculated but too unsure to count: d₁₅ = 21.2, d₂₂ = −1.6, d₃₁ = −0.9 and d₃₃ = 5.1 pC/N.", "The longitudinal e is largest in size along c, at +0.13 C/m². Of that, +0.10 comes from the electrons with the atoms held, and +0.03 from the atoms' shifts.", "A plate's most nearly longitudinal thickness vibration has a coupling k² of up to 0.6%, with the plate's normal along c. Along it, the static permittivity with the cell held is 10.8, and the stiffness against stretching is 30 GPa. A shear thickness vibration's k² is up to 0.9%, with the normal along a. Its motion is along (x, y, z) = (0.00, 0.11, 0.99), with an e of 0.06 C/m² in size and a stiffness at zero field of 2.6 GPa. The static permittivity along that normal is 15.3.", "In a film that its substrate holds in the plane, the transverse coefficient e₃₁,f, which is the charge on its faces for a stretch in the plane, is up to 0.16 C/m² in size, with the film's normal along (x, y, z) = (0.00, −0.99, 0.13). With that normal, e₃₁,f is −0.16 C/m² for a stretch along (x, y, z) = (1.00, 0.00, 0.00), against −0.05 for one across that. Of the −0.16, +0.01 comes from the electrons with the atoms held, and −0.17 from the atoms' shifts, which follow the vibration at 340 cm⁻¹ (71% P and 29% As, by kinetic energy). The harvesting figure e₃₁,f²/ε is up to 0.18 GPa, with the normal along (x, y, z) = (0.00, −0.99, 0.13), where the film's relative permittivity is 15.4.", "The strain coefficients d are too unsure to count one by one, since together they would change by more than a quarter with C₁₁, C₂₂, … C₆₆ each 1 GPa stiffer and the vibrations stiffer by their likely error. Most of that change comes from the elastic constants. So stiffened, the largest longitudinal d would be 7.1 pC/N and the largest shear coefficient would be 15.0 pC/N. A plate's largest voltage coefficient g is less sensitive, and is 81.7 mV m/N in size, with the field along (x, y, z) = (0.00, −0.71, 0.70). The hydrostatic coefficient, which is the polarisation that an equal pressure on all sides gives, is less sensitive, and is 3.2 pC/N in size. For a field along the polar axis, in whichever sense gives the larger result, the least of the three principal strain coefficients is −0.9 pC/N.", "Those oversensitive figures came out as follows: the largest longitudinal d 9.7 pC/N and the largest shear coefficient 21.4 pC/N.", "A run warned that its k-mesh is coarse for the Berry phase, since the states at two neighbouring points overlap by only 0.65. So e and the figures that follow from it may be off, by an amount that we haven't tested.", "The lowest vibration at Γ, at 15 cm⁻¹, is too near zero to tell whether the crystal would distort."]}, "run_times": {"this_property": ["r²SCAN+rVV10 finite-difference Γ-point phonons with their ground state (3 atoms, 405 k-points): 14 s on 16 vCPUs (AMD EPYC).", "r²SCAN DFPT permittivity and Born charges with their ground state (3 atoms, 405 k-points, 1,944-point k-mesh for the density and further k-points of its own for the field's response): 2.4 min on 4 vCPUs (AMD EPYC).", "r²SCAN+rVV10 single point with Berry-phase polarisation, 5 runs (3 atoms, 500 k-points): 8 to 14 s each on 4 vCPUs (AMD EPYC), summing to 62 s.", "Together these used 17 vCPU-minutes."]}}